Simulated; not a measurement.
{"formula": "Sc3Cu4Zn2", "space_group": "C2/m", "property": "plasma frequency and Fermi velocity", "method": {"name": "r²SCAN", "program": "The DFT code and BoltzTraP2 26.3.1", "known_error": "In our tests on 28 metals, its plasma frequencies missed the measured ones by 13% in the median and were mostly too high, most of all in the magnets Fe and FeSn, at 1.7 and 2.6 times the measured."}, "notes": ["BoltzTraP2 interpolated the bands from 8650 irreducible k-points. The sums over the Fermi surface are at 300 K, without spin–orbit coupling. The plasma frequency is Drude's, unscreened. All electrons are taken to have one mean free path λ, which isn't calculated. Correlations that make electrons heavier are left out."], "values": {"plasma_frequency_eV": 3.88, "rms_fermi_velocity_1e5_m_per_s": 3.91, "resistivity_times_mean_free_path_1e-16_ohm_m2": 14.0, "lowest_plasma_frequency_eV": 3.07, "highest_plasma_frequency_eV": 4.5, "resistivity_times_mean_free_path_along_best_axis_1e-16_ohm_m2": 10.6, "resistivity_times_mean_free_path_along_worst_axis_1e-16_ohm_m2": 20.3}, "structure": {"cell": {"a": 9.688, "b": 4.228, "c": 7.892, "beta": 117.78}, "sites": [["Sc", "2a", 0, 0, 0], ["Sc", "4i", 0.3494, 0, 0.3136], ["Cu", "4i", 0.0688, 0, 0.4023], ["Cu", "4i", 0.2682, 0, 0.934], ["Zn", "4i", 0.3558, 0, 0.6891]], "relaxed_in": "r²SCAN", "starting_structure": "a calculated one from the Alexandria database"}, "ground_state": {"method": "r²SCAN", "program": "dft", "energy_above_hull_meV_per_atom": 35, "magnetic_order": "none"}, "notes_on_the_results": {"notes": ["The plasma frequency is 4.50 eV along b, 3.94 at 16° from the normal to the bc plane and 3.07 at 16° from c, with a root mean square of 3.88. On their own k-mesh, these sums have 0.60 states per eV and atom at the Fermi level.", "The resistivity times λ is 10.6 × 10⁻¹⁶ Ω m² along b, 14.0 at 18° from the normal to the bc plane and 20.3 at 18° from c, with a harmonic mean of 14.0."]}, "run_times": {"this_property": ["r²SCAN single point with band energies, 17 runs (9 atoms, 324 k-points): from 10 s (bands at 148 k-points) to 31 s (bands at 1,235 k-points) on 16 vCPUs (AMD EPYC), summing to 6.2 min.", "BoltzTraP2, band interpolation and Boltzmann transport, 3 runs (9 atoms, 7 bands): from 5 s (148 irreducible k-points) to 10 s (1,101 irreducible k-points) on 4 vCPUs (AMD EPYC), summing to 20 s.", "BoltzTraP2, band interpolation and Boltzmann transport, 2 runs (9 atoms, 7 bands): 26 s (3,186 irreducible k-points) and 2.8 min (8,650 irreducible k-points) on 32 vCPUs (AMD EPYC).", "Together these used 3.4 vCPU-hours."]}}